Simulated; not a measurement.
{"formula": "Y6In2CO", "space_group": "Fm-3m", "property": "electric field gradients and quadrupole couplings", "method": {"name": "r²SCAN", "program": "dft", "known_error": "In our tests on 74 crystals, 83 quadrupole couplings of various elements lay typically 10% from the measured ones, and within 25% four times in five, though small ones can be far off."}, "notes": ["The gradients are for atoms at rest. Vzz is the tensor's principal value of largest size.", "Spin–orbit coupling is left out, which can move the gradients at and beside In. In our tests it moved some heavy elements' by next to nothing, and Bi's in Bi₂Se₃ by over half."], "values": {"sites": {"Y": {"Vzz_1e21_V_per_m2": -12.5, "asymmetry": 0.0, "Vzz_axis": "along ⟨100⟩ (along its bonds to C and O)"}, "In": {"Vzz_1e21_V_per_m2": 0.0}, "C": {"Vzz_1e21_V_per_m2": 0.0}, "O": {"Vzz_1e21_V_per_m2": 0.0}}}, "structure": {"cell": {"a": 9.682}, "sites": [["Y", "24e", 0.2486, 0, 0], ["In", "8c", 0.25, 0.25, 0.25], ["C", "4a", 0, 0, 0], ["O", "4b", 0.5, 0.5, 0.5]], "relaxed_in": "r²SCAN", "starting_structure": "a calculated one from the Alexandria database"}, "ground_state": {"method": "r²SCAN", "program": "dft", "energy_above_hull_meV_per_atom": 0, "magnetic_order": "none"}, "notes_on_the_results": {"notes": ["Among the atoms of Y, Vzz lies along 3 different directions."]}, "run_times": {"this_property": ["r²SCAN single point with electric field gradients (10 atoms, 12×12×12 k-mesh): 8 s on 16 vCPUs (AMD EPYC).", "r²SCAN single point with electric field gradients (10 atoms, 1,024 k-points): 14 s on 4 vCPUs (AMD EPYC).", "Together these used 3.1 vCPU-minutes."]}}